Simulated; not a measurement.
{"formula": "CuSO4", "space_group": "P2_1/m", "property": "one free layer's structure and bands, and the energy to peel it off the crystal", "method": {"name": "r²SCAN+rVV10, with HSE06 for the gap that is marked so", "program": "dft", "known_error": "Layers with moments or a Hubbard U are all but untested against measurement, and in our tests of r²SCAN+rVV10 on others its exfoliation energies lay within the wide scatter of measurements for three crystals and 35% under the one measurement for a fourth, the gaps of 11 monolayers were on average a fifth narrower than tunnelling spectra give on a substrate (which itself narrows them), and the ionisation energies of three dichalcogenides were within 0.15 eV of the usual values on a substrate, so that with the narrow gaps their affinities came out 0.4 to 0.6 eV too large, while wide-gap BN's ionisation energy was 1.5 eV too small. Those tests were all without HSE06."}, "notes": ["The gap is called direct or indirect in the zone of the layer's magnetic cell.", "X lies along the layer's a, and Y along its b.", "The layer's values leave out spin–orbit coupling.", "The free layer keeps the order of spins that it has within the crystal, and no other was tried.", "The shortest contact between the crystal's layers is O–O.", "The layer was relaxed with about 14 Å of vacuum between its images, keeping its symmetry, and wasn't tested for distortions or unstable vibrations. Its cell is converged to about 0.3% by its stress, with any steps made between relaxations in fixed cells.", "The space group and the ground state are the bulk crystal's, as are the sizes of the errors in the later notes, though their warnings about the method hold for the layer too.", "The remaining notes are on the crystal's structure and ground state.", "Without a U, the gap in r²SCAN+rVV10 of a compound with moments on an open d shell can be several times too narrow.", "r²SCAN+rVV10 can choose the wrong magnetic order, or give one to a crystal that really has none."], "caution": "Some of these results are doubtful; see the notes after them.", "values": {"exfoliation_energy_meV_per_Å2": 16.7, "exfoliation_energy_meV_per_atom": 44, "layer_band_gap_eV": 1.55, "layer_gap_is_direct": null, "layer_least_direct_gap_eV": 1.62, "layer_least_direct_gap_at": "a point 0.4 of the way from Γ to X", "layer_band_gap_hse06_eV": 4.02, "layer_ionisation_energy_eV": 7.79, "layer_electron_affinity_eV": 6.23, "layer_magnetic_order": "antiferromagnetic", "layer_thickness_between_outermost_nuclei_Å": 2.97, "layer_strain_when_freed_percent": {"least": -0.1, "greatest": 0.4}, "layer_spacing_in_the_crystal_Å": 4.65, "shortest_contact_between_layers_Å": 2.92}, "structure": {"free_layer": {"layer_group_in_its_standard_setting": "p2_1/m11", "cell": {"a": 6.733, "b": 9.401, "gamma": 90.0}, "columns": ["element", "x", "y", "height_Å", "moment_within_its_sphere_μB"], "atoms": [["Cu", 0.0, 0.25, 0.0, -0.65], ["Cu", 0.0, 0.75, 0.0, 0.65], ["Cu", 0.5, 0.25, 0.0, 0.65], ["Cu", 0.5, 0.75, 0.0, -0.65], ["S", 0.25, 0.0653, -0.87, 0.0], ["S", 0.25, 0.5653, -0.87, 0.0], ["S", 0.75, 0.4347, 0.87, 0.0], ["S", 0.75, 0.9347, 0.87, 0.0], ["O", 0.0647, 0.1199, -1.485, -0.06], ["O", 0.0647, 0.6199, -1.485, 0.06], ["O", 0.4353, 0.1199, -1.485, 0.06], ["O", 0.4353, 0.6199, -1.485, -0.06], ["O", 0.25, 0.4117, -0.752, 0.0], ["O", 0.25, 0.9117, -0.752, 0.0], ["O", 0.75, 0.3575, -0.506, 0.0], ["O", 0.75, 0.8575, -0.506, 0.0], ["O", 0.25, 0.1425, 0.506, 0.0], ["O", 0.25, 0.6425, 0.506, 0.0], ["O", 0.75, 0.0883, 0.752, 0.0], ["O", 0.75, 0.5883, 0.752, 0.0], ["O", 0.5647, 0.3801, 1.485, 0.06], ["O", 0.5647, 0.8801, 1.485, -0.06], ["O", 0.9353, 0.3801, 1.485, -0.06], ["O", 0.9353, 0.8801, 1.485, 0.06]], "relaxed_in": "r²SCAN+rVV10"}, "bulk_crystal": {"cell": {"a": 4.704, "b": 6.708, "c": 4.658, "beta": 86.74}, "sites": [["Cu", "2a", 0, 0, 0], ["S", "2e", 0.3633, 0.25, 0.1871], ["O", "2e", 0.225, 0.25, 0.8918], ["O", "2e", 0.6716, 0.25, 0.1614], ["O", "4f", 0.2462, 0.0636, 0.3181]], "relaxed_in": "r²SCAN+rVV10", "starting_structure": "a calculated one from the Open Quantum Materials Database"}}, "ground_state": {"method": "r²SCAN+rVV10", "program": "dft", "energy_above_hull_meV_per_atom": 103, "magnetic_order": "antiferromagnetic"}, "notes_on_the_results": {"notes": ["The layer's gap comes out indirect, with its valence top at Γ and its conduction bottom at a point 0.9 of the way from Γ to X, but by under 0.1 eV, too little for the method to settle.", "In HSE06, by the DFT code, at the same positions and without spin–orbit coupling, the layer's gap is 4.02 eV. The crystal's gap in HSE06 is 3.94 eV.", "The cell given is the layer's magnetic one, with 2 times the area of its chemical cell.", "The remaining notes are on the crystal's structure and ground state.", "The crystal lies 103 meV per atom above another structure of this formula, a measured one (COD 9009830) in space group Pnma."]}, "run_times": {"this_property": ["r²SCAN+rVV10 single point, 10 runs (24 atoms, spin-polarised): from 10 s (72 k-points) to 15 s (12 k-points, cell with vacuum) on 16 vCPUs (AMD EPYC), summing to 2.0 min.", "r²SCAN+rVV10 relaxation in a fixed cell, 4 runs (24 atoms, 12 k-points, spin-polarised, cell with vacuum): from 20 s (5 steps) to 23 s (6 steps) on 16 vCPUs (AMD EPYC), summing to 85 s.", "r²SCAN+rVV10 single point with band energies, 3 runs (24 atoms, 12 k-points, spin-polarised, cell with vacuum): from 21 s (bands at 9 k-points) to 72 s (bands at 43 k-points) on 16 vCPUs (AMD EPYC), summing to 2.2 min.", "HSE06 single point with band energies (24 atoms, 9 k-points, bands at 2 k-points, spin-polarised, cell with vacuum): 54 s on 32 vCPUs (AMD EPYC).", "HSE06 single point with band energies (24 atoms, 30 k-points, bands at 5 k-points, spin-polarised): 45 s on 16 vCPUs (AMD EPYC).", "Together these used 2.2 vCPU-hours."]}}